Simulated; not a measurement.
{"title": "Si₂H₆(g) → Si₂H₅* + H*, at the two atoms of one dimer (bare Si and bare As) on Si(001)-2×1", "sort": "dissociative adsorption", "process": "epitaxy on Si from the vapour, or its doping, pretreatment or contamination", "equation": "Si₂H₆(g) → Si₂H₅* + H*", "surface": "Si(001)-2×1: rows of dimers, eight to a cell. It is clean. The site is the two atoms of one dimer (Si and As), which are bare. In the equation, * marks a group on the surface.", "molecules": ["disilane"], "series": [{"series": "dissociative adsorption, as the site's atoms change (reaction: Si₂H₆(g) → Si₂H₅* + H*; crystal: Si; face: (001)-2×1; cover of the other sites: none; site: the two atoms of one dimer)", "what_changes": "the site's atoms", "here": "at the two atoms of one dimer (bare Si and bare As)"}, {"series": "dissociative adsorption, as the reaction changes (crystal: Si; face: (001)-2×1; cover of the other sites: none; at the two atoms of one dimer (bare Si and bare As))", "what_changes": "the reaction", "here": "Si₂H₆(g) → Si₂H₅* + H*"}], "method": {"slab": "The slab has 7 atomic layers, and was built at the bulk's r²SCAN+rVV10 lattice constants. Its lowest two layers are held, as is the underside's ending of H. The top's reconstruction and cover were chosen, and weren't tested against others. For this record DFT relaxed all but the 64 held atoms of the slab's 144 (Si₁₁₁AsH₃₂), in a periodic cell of 15.37 by 15.37 Å at 90° (2.36 nm²) that is 27.5 Å high.", "dft": "Plane-wave PAW DFT in our DFT code, with a cutoff of 510 eV (around which the plane waves fade out), the single k-point (0.25, 0.25), Gaussian smearing of 0.02 eV and a dipole correction. Each gas is one molecule in a box, at the same cutoff. Structures were converged on r²SCAN+rVV10's own forces, to 0.03 eV/Å unless a doubt says otherwise, by our optimiser, in which a learned potential only chooses the next point. Each energy is then a single point with a search for lower electronic states, magnetic ones included. The values in HSE06-D3(BJ), rev-vdW-DF2 and RPBE are such single points on r²SCAN+rVV10's structures, and not those methods' own minima or saddles. RPBE has no dispersion term, so can put a state that dispersion binds, as it does a large adsorbed molecule, far too high.", "search": "Paths were searched with the potential PET-MAD (PET-MAD-S 1.6, learned from r²SCAN without spin), with D3(BJ) added. From 2 choices of reacting atoms it relaxed 330 poses with the bonds half made, tried to climb from 54 of them to saddles, and drove the bonds from 46 other starts, and found 20 paths, repeats included. The choices were of these sorts: Si₂H₅ goes to the Si atom and H to the As atom; Si₂H₅ goes to the As atom and H to the Si atom. Some of those tries were on this slab with its other bare atoms of group IV capped by H, since the potential can let them catch the fragments. A saddle from there was only a first guess on the bare slab. 2 of the lowest paths were then tried in DFT. The record gives one that runs downhill from the gas if there is one, and otherwise the lowest, preferring those without side reactions. Each saddle has a negative curvature in DFT, and was followed down on both sides. A lower path, or another reaction altogether, may exist. Any barrier between the gas and the path's start wasn't searched for in DFT.", "zero_point_terms": "They are harmonic, from the vibrations of 14 atoms at and around the reacting bonds, with all the others held. Each is for r²SCAN+rVV10's own states, and needn't suit a method whose value is between others.", "warnings": "The optimiser's points go through the program's interface for dynamics, which can warn of a trajectory's energy whenever the search jumps to an unrelated structure. A real change of electronic state at a given structure shows against its single point, and is then listed as a doubt."}, "known_errors": ["This sort of step missed our check against measurements. Against 3 measured activation energies of hydrides' and HCl's sticking on Si(001) and Ge(001), with zero-point terms added and the lowest of our mechanisms for each, r²SCAN+rVV10 was off by 0.33 eV on average (98% of their mean size), and too low in each. On the same structures the error was 0.26 eV (77%) in HSE06-D3(BJ), 0.21 eV (62%) in rev-vdW-DF2, 0.19 eV (57%) in RPBE. An apparent activation energy of sticking is only a rough measure of the saddle's energy from the gas.", "In 94 random steps of this kind, a second search with two to four times the tries found a path more than 0.1 eV lower, or one with no barrier, in 6, where barriers averaged 1.0 eV. Six slower ones hadn't ended, and neither search can find a mechanism that wasn't among its routes.", "On our structures, mostly of non-metals, VASP's single points repeated 133 of r²SCAN+rVV10's barriers to 0.008 eV on average (1% of their mean size), and 159 reaction energies to 0.012 eV (1%). A finer k-mesh moved such values by under 0.01 eV on average (under 1%), and by 0.17 eV at most.", "Energies are electronic ones, extrapolated to no smearing, with no zero-point, thermal or entropy terms and no spin–orbit coupling. They hold for this slab and coverage, and the slab's size wasn't varied for this case."], "doubts": ["Some of these results are doubtful; see the notes after them."], "reacting_bonds": {"site_and_mechanism": "Si₂H₅ goes to the Si atom and H to the As atom", "bonds_to_form": ["Si146–Si11", "H147–As12"], "bonds_to_break": ["Si146–H147"]}, "outcome": "One saddle was found on the path.", "values": [{"quantity": "barrier", "definition": "The energy of the saddle less that of the adsorbed complex. The path itself starts 0.17 eV above the latter, and no barrier between those two was calculated.", "eV": null}, {"quantity": "saddle's energy from the gas", "definition": "The energy of the saddle less that of the reactants apart. It's negative where the saddle lies below the gas's level.", "eV": null}, {"quantity": "reverse barrier", "definition": "The energy of the saddle less that of the path's end.", "eV": null}, {"quantity": "largest rise", "definition": "Each method's own largest rise from one state to a later one, between the reactants and the products, among the states that it calculated. In r²SCAN+rVV10 it's from the adsorbed complex to the saddle.", "eV": null}, {"quantity": "adsorption energy", "definition": "The energy of the adsorbed complex less that of the reactants apart. It's negative where the gas binds, before it reacts. Only places near the reacting sites were searched.", "eV": {"r²SCAN+rVV10": -0.65, "HSE06-D3(BJ)": -0.85, "rev-vdW-DF2": -0.62, "RPBE": 0.13}, "agreement": "The slab's 3 methods with dispersion agree on the sign, and span 0.23 eV, or 35% of r²SCAN+rVV10's value. RPBE, without dispersion, has the opposite sign to r²SCAN+rVV10.", "zero_point_term_to_add_eV": {"r²SCAN+rVV10": 0.02}}, {"quantity": "reaction energy", "definition": "The energy of the path's end less that of the reactants apart. It's negative where the step releases energy. The product is the minimum in which this path ends, and may not be the lowest.", "eV": {"r²SCAN+rVV10": -1.21, "HSE06-D3(BJ)": -1.42, "rev-vdW-DF2": -1.13, "RPBE": -0.39}, "agreement": "The slab's 3 methods with dispersion agree on the sign, and span 0.29 eV, or 24% of r²SCAN+rVV10's value. RPBE, without dispersion, has the same sign as r²SCAN+rVV10.", "zero_point_term_to_add_eV": {"r²SCAN+rVV10": 0.03}}, {"quantity": "reaction energy to the lowest product found", "definition": "The same equation's energy, to the lowest product of a separate search over sites and conformers, which a learned potential proposed and DFT relaxed. No path to that product was calculated. This case's series take this value. Its route or site, before it relaxed: Si₂H₅ goes to the As atom and H to the Si atom. In it Si11 is bonded to H147, Si23, Si27 and As12; As12 is bonded to Si146, Si24, Si28 and Si11; Si146 is bonded to H148, H149, Si145 and As12; H147 is bonded to Si11.", "eV": {"r²SCAN+rVV10": -1.46, "HSE06-D3(BJ)": -1.66, "rev-vdW-DF2": -1.37, "RPBE": -0.62}, "agreement": "The slab's 3 methods with dispersion agree on the sign, and span 0.29 eV, or 20% of r²SCAN+rVV10's value. RPBE, without dispersion, has the same sign as r²SCAN+rVV10."}], "notes": ["No rate is given, since the barrier or the vibrations that were calculated don't support one.", "HSE06-D3(BJ)'s values are less sure, since the program warned of the surface before the step, the saddle, the path's end and the adsorbed complex (dispersion reference change, gap may close)."], "states": {"about": "All of these are r²SCAN+rVV10's, unless a key names another method. An atom's number is its place in the cell, and a bonded neighbour is any atom within about 1.3 times the sum of the covalent radii, which at a saddle can be a mere contact. Energies count from the surface before the step, with any arriving gas far away. An imaginary wavenumber is from DFT's curvature along a direction that the optimiser's model gave, so its size is a lower limit. Stiff vibrations are the harmonic ones above 1300 cm⁻¹, of the atoms around the reacting bonds alone. Bader's charges are left out where their basins were doubtful, and on a slab with covalent bonds between like atoms, where their signs can mislead. Löwdin's are on another scale, and are too positive by the electrons that their orbitals miss, as their mean shows. Atoms' moments are Hirshfeld's. A slab's gap and edges are those of the whole thin slab at its k-points, surface states and underside included, so they aren't the material's own. Those points omit Γ, so they can overstate even the slab's gap, and serve only to compare states. Where a molecule has no bound empty level, its LUMO is a state of its box. The dipole is the whole cell's, and is positive where its positive end is on top.", "in_order": [{"state": "the surface before the step", "is": "a minimum", "bonded_neighbours_Å": {"Si11": "Si23 2.35, Si27 2.35, As12 2.42", "As12": "Si11 2.42, Si28 2.43, Si24 2.43"}, "loewdin_charges_e": {"Si11": 0.14, "As12": -0.1, "mean of all atoms": 0.04}, "moments_muB": {"cell": 1.0, "Si11": 0.56}, "gap_eV": {"r²SCAN+rVV10": 0.6, "HSE06-D3(BJ)": 0.96}, "band_edges_from_the_vacuum_eV": {"r²SCAN+rVV10": {"highest_filled": -5.32, "lowest_empty": -4.72}, "HSE06-D3(BJ)": {"highest_filled": -5.47, "lowest_empty": -4.52}}, "dipole_e_Å": -0.32}, {"state": "the arriving gas", "is": "a molecule of Si₂H₆", "lengths_Å": {"Si146–H147": 1.48}, "stiff_vibrations_per_cm": [2209, 2214, 2215, 2216, 2224, 2225], "bonded_neighbours_Å": {"Si146": "H149 1.48, H148 1.48, H147 1.48, Si145 2.34", "H147": "Si146 1.48"}, "loewdin_charges_e": {"Si146": 0.4, "H147": -0.07, "mean of all atoms": 0.05}, "homo_lumo_gap_eV": {"r²SCAN+rVV10": 7.19, "HSE06-D3(BJ)": 7.45}}, {"state": "the adsorbed complex", "is": "a minimum off the path, the lowest that was found with the gas whole, which may lie at another site", "energy_eV": -0.65, "lengths_Å": {"Si146–H147": 1.48, "H148–Si13": 1.79, "Si146–Si13": 3.13}, "stiff_vibrations_per_cm": [1827, 2211, 2219, 2227, 2229, 2252], "bonded_neighbours_Å": {"Si13": "H148 1.79, Si25 2.35, Si29 2.35, Si14 2.40", "Si146": "H147 1.48, H149 1.48, H148 1.56, Si145 2.34", "H147": "Si146 1.48", "H148": "Si146 1.56, Si13 1.79"}, "loewdin_charges_e": {"Si13": 0.24, "Si146": 0.5, "H147": -0.06, "H148": -0.09, "mean of all atoms": 0.04}, "moments_muB": {"cell": 1.0, "Si11": 0.56}, "gap_eV": {"r²SCAN+rVV10": 0.68, "HSE06-D3(BJ)": 1.03}, "dipole_e_Å": 0.04, "other_bonds_since_the_reactants": "Si13–H148 formed"}, {"state": "the path's start", "is": "a minimum", "energy_eV": -0.48, "lengths_Å": {"Si146–Si11": 3.93, "H147–As12": 3.19, "Si146–H147": 1.48}, "other_bonds_since_the_reactants": "Si15–H151 formed"}, {"state": "the saddle", "is": "a saddle", "energy_eV": 0.48, "lengths_Å": {"Si146–Si11": 2.54, "H147–As12": 1.81, "Si146–H147": 1.82}, "angles_deg": {"H147–Si146–Si11": 67, "Si146–H147–As12": 138}, "imaginary_wavenumber_per_cm": 933, "stiff_vibrations_per_cm": [1731, 2038, 2157, 2192, 2213], "bonded_neighbours_Å": {"Si11": "Si27 2.36, Si23 2.39, Si146 2.54, As12 2.44", "As12": "H147 1.81, Si28 2.42, Si11 2.44, Si24 2.45", "Si146": "H149 1.49, H148 1.51, H147 1.82, Si145 2.35, Si11 2.54", "H147": "As12 1.81, Si146 1.82"}, "loewdin_charges_e": {"Si11": 0.08, "As12": 0.0, "Si146": 0.23, "H147": -0.01, "mean of all atoms": 0.04}, "moments_muB": {"cell": 1.0, "Si11": 0.15, "As12": 0.12}, "gap_eV": {"r²SCAN+rVV10": 0.12, "HSE06-D3(BJ)": 0.42}, "dipole_e_Å": -0.13, "other_bonds_since_the_reactants": "Si15–H151 formed"}, {"state": "the path's end", "is": "a minimum", "energy_eV": -1.21, "lengths_Å": {"Si146–Si11": 2.35, "H147–As12": 1.51, "Si146–H147": 3.65}, "stiff_vibrations_per_cm": [1796, 2173, 2189, 2194, 2212, 2223], "bonded_neighbours_Å": {"Si11": "Si146 2.35, Si27 2.36, Si23 2.36, As12 2.44", "As12": "H147 1.51, Si28 2.43, Si24 2.43, Si11 2.44", "Si146": "H148 1.49, H149 1.49, Si145 2.35, Si11 2.35", "H147": "As12 1.51"}, "loewdin_charges_e": {"Si11": 0.1, "As12": 0.15, "Si146": 0.27, "H147": 0.05, "mean of all atoms": 0.04}, "moments_muB": {"cell": 1.0, "Si7": 0.14, "Si5": 0.12, "Si2": 0.11, "Si10": 0.11}, "gap_eV": {"r²SCAN+rVV10": 0.11, "HSE06-D3(BJ)": 0.18}, "dipole_e_Å": 0.13, "other_bonds_since_the_reactants": "Si15–H151 formed"}]}, "structures": {"about": "Positions in Å of the reacting groups and the atoms that hold them, with the vacuum along +z. The slab is periodic in its plane, so two bonded atoms may be printed a cell apart. The minima and saddles are r²SCAN+rVV10's.", "the path's start": "Si11 8.57 7.70 14.90; As12 10.98 7.69 15.17; Si15 8.67 11.56 14.69; Si23 7.80 5.80 13.76; Si24 11.39 5.75 13.78; Si27 7.82 9.60 13.72; Si28 11.38 9.65 13.79; Si145 7.00 10.78 17.24; Si146 8.48 9.42 18.44; H147 9.73 9.23 17.67; H148 8.77 10.10 19.73; H149 7.82 8.12 18.70; H150 6.29 11.81 18.04; H151 7.86 11.66 16.29; H152 6.04 10.07 16.36", "the saddle": "Si11 8.48 7.76 15.01; As12 10.91 7.70 15.01; Si15 8.63 11.54 14.73; Si23 7.77 5.81 13.82; Si24 11.42 5.65 13.77; Si27 7.82 9.60 13.68; Si28 11.40 9.71 13.75; Si145 7.18 10.41 17.10; Si146 8.67 8.62 17.39; H147 10.28 8.26 16.61; H148 9.54 9.26 18.45; H149 7.90 7.60 18.16; H150 6.85 11.23 18.30; H151 7.85 11.58 16.27; H152 5.95 10.14 16.31", "the path's end": "Si11 8.42 7.72 14.91; As12 10.86 7.70 14.81; Si15 8.67 11.54 14.68; Si23 7.78 5.77 13.75; Si24 11.40 5.60 13.72; Si27 7.82 9.61 13.64; Si28 11.42 9.79 13.70; Si145 7.03 10.41 17.13; Si146 7.81 8.19 17.13; H147 11.32 7.72 16.25; H148 8.93 8.03 18.10; H149 6.66 7.36 17.56; H150 6.93 11.06 18.46; H151 8.01 11.35 16.38; H152 5.75 10.54 16.38"}, "notes_on_the_results": {"doubts": ["The program warned of the lowest product in HSE06-D3(BJ) (dispersion reference change, gap may close).", "The program warned of the electronic state or energy of the path's end (unconfirmed state)."]}, "run_times": ["relaxations with the learned potential PET-MAD and D3(BJ) (144 atoms): 69 s on 8 vCPUs (AMD EPYC).", "r²SCAN+rVV10 relaxation in our DFT code, with the learned potential PET-MAD choosing the steps, 11 runs (144 to 152 atoms): 332 to 1,391 s each on 16 vCPUs (AMD EPYC, Intel Xeon).", "r²SCAN+rVV10 single point in our DFT code, with a search for lower electronic states, 14 runs (144 to 152 atoms): 174 to 1,195 s each on 16 vCPUs (AMD EPYC, AMD EPYC 9755).", "search for the step's paths with the learned potential PET-MAD and D3(BJ), 3 runs (152 to 166 atoms): 1,404 to 8,895 s each on 16 vCPUs (AMD EPYC, Intel Xeon).", "r²SCAN+rVV10 relaxation of a molecule in our DFT code, with the learned potential PET-MAD choosing the steps (8 atoms): 16 s on 8 vCPUs (AMD EPYC).", "r²SCAN+rVV10 single point of a molecule in our DFT code, with a search for lower electronic states (8 atoms): 25 s on 8 vCPUs (AMD EPYC).", "r²SCAN+rVV10 search for saddles and their ends in our DFT code, with the learned potential PET-MAD choosing the steps (152 atoms): 7,829 s on 16 vCPUs (AMD EPYC).", "search for the lowest product with the learned potential PET-MAD and D3(BJ) (152 atoms): 533 s on 16 vCPUs (AMD EPYC).", "rev-vdW-DF2 single point in our DFT code, with a search for lower electronic states, 2 runs (144 to 152 atoms): 136 to 640 s each on 16 vCPUs (AMD EPYC, AMD EPYC 9755).", "RPBE single point in our DFT code, with a search for lower electronic states, 2 runs (144 to 152 atoms): 163 to 356 s each on 16 vCPUs (Intel Xeon, Intel Xeon 6975P-C).", "HSE06-D3(BJ) single point in our DFT code, with a search for lower electronic states (152 atoms): 34 s on one H100.", "rev-vdW-DF2 single point of a molecule in our DFT code, with a search for lower electronic states (8 atoms): 11 s on 8 vCPUs (AMD EPYC).", "RPBE single point of a molecule in our DFT code, with a search for lower electronic states (8 atoms): 6 s on 8 vCPUs (AMD EPYC).", "HSE06-D3(BJ) single point of a molecule in our DFT code, with a search for lower electronic states (8 atoms): 13 s on 8 vCPUs (AMD EPYC).", "HSE06-D3(BJ) single point in our DFT code, with a search for lower electronic states (144 atoms): 26 s on one H200.", "rev-vdW-DF2 single points on 3 structures in our DFT code, with a search for lower electronic states (152 atoms): 1,064 s on 16 vCPUs (AMD EPYC).", "RPBE single points on 3 structures in our DFT code, with a search for lower electronic states (152 atoms): 823 s on 16 vCPUs (AMD EPYC).", "HSE06-D3(BJ) single points on 3 structures in our DFT code, with a search for lower electronic states (152 atoms): 77 s on one H200.", "r²SCAN+rVV10 force constants by finite differences in our DFT code, 4 runs (144 to 152 atoms): 1,204 to 3,574 s each on 16 vCPUs (AMD EPYC).", "r²SCAN+rVV10 force constants by finite differences in our DFT code (8 atoms): 80 s on 8 vCPUs (AMD EPYC)."]}